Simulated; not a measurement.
{"formula": "CuInGeSe4", "space_group": "I-4", "property": "point defect", "of": {"defect": "Mn on Cu's site"}, "method": {"name": "r²SCAN+rVV10 supercell at one k-point, searched from several starting structures in PBEsol, corrected for its size, and set against HSE06's band edges", "program": "VASP 6.6.1, with our DFT code for the band edges and the permittivity, and pydefect 0.10.1 for the correction", "known_error": "Twenty-nine levels of Ti to Cu, nearly all in tetrahedral semiconductors, were 0.2 eV from measured ones on average, but both in gaps of over 3.5 eV were 0.8 too high; formation energies were 0.5 eV off for Schottky and Frenkel pairs, nearly all in halides, and a like calculation of neutral oxygen vacancies was 0.8 eV off."}, "notes": ["Charges from +4 to −4 were calculated, in a supercell of 56 atoms whose images lie 11.5 Å apart. There, at one mean-value k-point, away from Γ, VASP relaxed 48 defect structures with PBEsol, and then, with r²SCAN+rVV10, the best at each charge that the defect held. A relaxation stops, often at its first step in the second functional, once it is predicted to gain under 4 meV more in the first or 8 meV in the second, and that gain is counted. One that runs out of steps may have up to 50 meV left. The size correction (after Kumagai and Oba) uses a static permittivity of 10.7 to 11.8 by axis.", "Only the nearest neighbours are listed, so longer bonds may be left out.", "The remaining notes are on the crystal's structure and ground state.", "r²SCAN+rVV10 puts Cu's and Ag's filled d levels too high, so such a compound's gap is typically 0.6 to 1.1 eV too narrow, and can close."], "caution": "Some of these results are doubtful; see the notes after them.", "values": {"stable_charges": null, "transition_levels": null, "formation_energy_with_fermi_level_at_valence_band_top_eV": null, "formation_energy_with_fermi_level_in_mid_gap_eV": null}, "structure": {"cell": {"a": 5.744, "c": 10.655}, "sites": [["Cu", "2a", 0, 0, 0], ["In", "2b", 0, 0, 0.5], ["Ge", "2c", 0, 0.5, 0.25], ["Se", "8g", 0.2372, 0.232, 0.137]], "relaxed_in": "r²SCAN+rVV10", "starting_structure": "a calculated one from the Materials Project"}, "ground_state": {"method": "r²SCAN+rVV10", "program": "our DFT code", "energy_above_hull_meV_per_atom": 0, "magnetic_order": "none"}, "notes_on_the_results": {"notes": ["The band edges are HSE06's, by our DFT code, 1.7 eV apart. Aligned by the mean electrostatic potential, HSE06's valence-band top lies 0.46 eV below r²SCAN+rVV10's, and its conduction-band bottom 0.23 eV above r²SCAN+rVV10's, whose gap is 1.05 eV with the supercell's settings. Unless it is said below, a deep level stays put while those edges move, so its depth changes by that edge's shift.", "The defect's levels aren't settled, since at a charge of −4 the whole cell rearranged. Started from the same rearrangement, the perfect supercell gains nothing that matters in PBEsol, so the rearrangement is the defect's own, and reaches too far for this cell.", "The study goes on without counting those runs of the defect, so none of the numbers below is settled. As the Fermi level rises through the gap, the defect's charge goes from +1 to −1, then −3. (+1/−1) isn't settled: at a charge of 0, a further electron may well be held like the one before it, but this method can't show by how much. Whatever that state's energy, the charges +1 and −1 cross 1.45 eV above the valence-band top and 0.29 eV below the conduction-band bottom, so the donor level is at least that deep. The charge of −1 may not be stable at all, since the state at a charge of 0 may lie lower. (−1/−3) lies 1.66 eV above the valence-band top and 0.07 eV below the conduction-band bottom. It takes more than one electron at once (negative U), and there the charge −2 lies 0.21 eV higher.", "At a charge of +1, with five unpaired electrons and 96% of the atoms' spin on one Mn, it has 4 Se at 2.51 Å, where Cu had 4 Se at 2.40 Å. At a charge of −1, with five unpaired electrons and 95% of the atoms' spin on one Mn, it has 4 Se at 2.47 to 2.52 Å, where Cu had 4 Se at 2.40 Å. At a charge of −3, with five unpaired electrons and 95% of the atoms' spin on one Mn, it has 4 Se at 2.48 to 2.56 Å, where Cu had 4 Se at 2.40 Å.", "Formation energy, not settled: 0.56 eV with the Fermi level in mid-gap (−0.30 eV at the valence-band top and 0.71 eV at the conduction-band bottom), under the conditions of growth that favour the defect most, with chemical potentials, counted from the elements at 0 K, of −1.80 eV for Mn and −0.38 eV for Cu, in equilibrium with solid Cu₃GeSe₄ from OQMD, solid CuIn₅Se₈ (structure by analogy), solid InGeSe₃ from OQMD and solid CuMn₂Se₄ (structure by analogy). Where the energy is below zero, the defect would form until it had moved the Fermi level.", "At a charge of −3 the defect can capture a hole from the valence-band top, which frees 1.45 eV. Its luminescence isn't settled, since with the atoms held the charge of −2 didn't stay on the defect, so these numbers are only for information. The atoms then move, by 12.4 amu^½ Å in mass-weighted distance, and give 0.33 eV to phonons, so the emission peaks at 1.12 eV. By the forces that set off that motion, the phonons' mean energy is 11 meV, and so the Huang–Rhys factor is 29. That makes the band 0.14 eV wide at half its height in the cold, and 0.31 eV at 300 K. The two states' parabolas cross 0.95 eV up, which is the classical barrier to capture without light. Any error in HSE06's gap passes into these energies. This capture is at the level (−2/−3), 1.45 eV above the valence-band top and 0.28 eV below the conduction-band bottom. That isn't among the levels above, since the state at a charge of −2 misses being stable by 0.21 eV where it comes nearest. In that state, with four unpaired electrons and 86% of the atoms' spin on one Mn, it has 4 Se at 2.44 to 2.53 Å, where Cu had 4 Se at 2.40 Å.", "At a charge of −4 at least one starting structure didn't settle, or rearranged the whole cell, and is left out. Where Mn has a partly filled d or f shell, its levels are less sure, since r²SCAN misplaces such a shell. That near the conduction-band bottom, and at so high a charge, (−1/−3) may not lie in the gap at all, given the error of the correction for the cell's size.", "These further numbers aren't settled. Another state at a charge of −4 isn't counted, since the whole cell rearranged. If it is counted, then by r²SCAN+rVV10's own states, at +4, +3, +2, +1, 0, −1, −2, −3 and −4, (+1/0) lies 0.13 eV inside the conduction band, and the uncounted state at a charge of −4 misses being stable by 0.59 eV. A carrier in a wide orbital is counted from its band edge there, and moves with it from r²SCAN to HSE06. The energy of so spread an electron depends on the cell. At its one k-point, the perfect crystal's lowest empty level lies 0.50 eV above the conduction-band bottom.", "Another form of this crystal is 2 meV per atom lower, so this one may be unstable to a distortion that this supercell can't hold."]}, "run_times": {"this_property": ["Our DFT code, r²SCAN single point, 2 runs (7 atoms): 8 s (4×4×4 k-mesh) and 12 s (245 k-points) on 4 vCPUs (AMD EPYC).", "Our DFT code, r²SCAN single point with band energies, 3 runs (7 atoms): from 7 s (4×4×4 k-mesh, bands at 3 k-points) to 14 s (4×4×4 k-mesh, bands at 62 k-points) on 4 vCPUs (AMD EPYC), summing to 28 s.", "Our DFT code, HSE06 single point with band energies (7 atoms, 5×5×5 k-mesh, bands at 2 k-points): 84 s on 16 vCPUs (AMD EPYC).", "Our DFT code, r²SCAN DFPT Γ-point phonons, permittivity and Born charges with their ground state (7 atoms, 128 k-points, 9×9×9 k-mesh for the density and further k-points of its own for the field's response): 6.8 min on 4 vCPUs (Intel Xeon 6975P-C).", "pydefect, finite-size charge corrections, 57 runs: 2 to 3 s each on 4 vCPUs, summing to 2.3 min.", "Its runs, timed or not, include those on the perfect crystal, and any on an element, but not those behind its hull of competing phases."]}}